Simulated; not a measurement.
{"formula": "C11H11N9O3", "space_group": "P-1", "property": "refractive index and optical absorption", "method": {"name": "r²SCAN+rVV10 by independent particles, moved to HSE06's gap, without excitons, local fields, phonons or spin–orbit coupling", "program": "dft", "known_error": "In our tests on three crystals of molecules or rare-gas atoms the refractive index was 6 to 9% too high, partly because their relaxed cells are denser than the measured ones."}, "notes": ["Local fields, which are strong in a molecule or a molecular ion, would lower the index most along its bonds, and can halve the birefringence, though they hardly changed a carbonate's.", "The onsets rest on HSE06's gap, which is too narrow in such crystals, and leave out excitons, which lower a real edge and so take back much of that error, or reverse it. In our two tests, that gap lay 0.3 and 0.4 eV above the measured edge of absorption.", "Coordinates of k are in the reciprocal axes of the conventional cell.", "The remaining notes are on the crystal's structure and ground state.", "In a crystal of molecules, the gap in r²SCAN+rVV10 was typically 35 to 45% narrower than by G₀W₀ in our tests."], "values": {"refractive_index_at_long_wavelengths": 1.83, "electronic_permittivity": 3.36, "refractive_index_at_589_nm": 1.9, "refractive_index_at_589_nm_by_polarisation": {"at 40° from a": 1.51, "at 50° from b": 2.0, "at 45° from c": 2.14}, "birefringence_at_long_wavelengths": 0.534, "birefringence_at_589_nm": 0.632, "abbe_number": 15, "onset_of_direct_absorption_at_1_per_μm_eV": 3.58, "onset_above_band_gap_eV": 0.14, "onset_of_direct_absorption_at_10_per_μm_eV": 3.76, "direct_absorption_at_589_nm_per_μm": 0, "efficiency_of_an_ideal_solar_cell_0.5_μm_thick_by_direct_absorption_percent": 1.0}, "structure": {"cell": {"a": 8.204, "b": 9.12, "c": 10.296, "alpha": 68.02, "beta": 91.91, "gamma": 63.16}, "sites": [["C", "2i", 0.0154, 0.2437, 0.4004], ["C", "2i", 0.0137, 0.49, 0.2569], ["C", "2i", 0.0271, 0.3185, 0.8023], ["C", "2i", 0.1162, 0.3576, 0.2108], ["C", "2i", 0.1882, 0.0444, 0.2827], ["C", "2i", 0.2895, 0.6889, 0.8638], ["C", "2i", 0.3478, 0.9119, 0.128], ["C", "2i", 0.3812, 0.5297, 0.8451], ["C", "2i", 0.388, 0.8306, 0.677], ["C", "2i", 0.4059, 0.3414, 0.4503], ["C", "2i", 0.4807, 0.6703, 0.6604], ["H", "2i", 0.0099, 0.8516, 0.5148], ["H", "2i", 0.1754, 0.0847, 0.7759], ["H", "2i", 0.2003, 0.2666, 0.6643], ["H", "2i", 0.2139, 0.6938, 0.9483], ["H", "2i", 0.2231, 0.527, 0.5135], ["H", "2i", 0.239, 0.8791, 0.1101], ["H", "2i", 0.3203, 0.6114, 0.3735], ["H", "2i", 0.3767, 0.4084, 0.9133], ["H", "2i", 0.3937, 0.9516, 0.6089], ["H", "2i", 0.392, 0.9564, 0.0292], ["H", "2i", 0.4668, 0.7929, 0.2145], ["O", "2i", 0.0449, 0.7384, 0.1019], ["O", "2i", 0.1774, 0.9108, 0.3553], ["O", "2i", 0.4, 0.206, 0.5352], ["N", "2i", 0.0458, 0.5848, 0.6268], ["N", "2i", 0.1139, 0.2019, 0.304], ["N", "2i", 0.1452, 0.2164, 0.7447], ["N", "2i", 0.2071, 0.3553, 0.1037], ["N", "2i", 0.2707, 0.0625, 0.1683], ["N", "2i", 0.283, 0.2122, 0.0836], ["N", "2i", 0.2924, 0.8395, 0.7791], ["N", "2i", 0.3124, 0.5058, 0.4473], ["N", "2i", 0.4766, 0.5203, 0.7441]], "relaxed_in": "r²SCAN+rVV10", "starting_structure": "a measured one from the Crystallography Open Database"}, "ground_state": {"method": "r²SCAN+rVV10", "program": "dft", "energy_above_hull_meV_per_atom": 229, "magnetic_order": "none"}, "notes_on_the_results": {"notes": ["Every transition is moved up by 0.91 eV, which makes the least direct gap 3.46 eV, as in HSE06. The band gap in HSE06 is 3.43 eV, and without phonons nothing is absorbed between the two.", "The transition across r²SCAN+rVV10's least direct gap, at the zone-boundary point k = (0.5, 0, 0), is forbidden or nearly so: its Kane energy 2|p|²/m is under 0.01 eV. The first transition at that point whose mean Kane energy is 1 eV or more lies 0.38 eV higher.", "Some polarisation reaches 1 per μm at 3.54 eV, and at 4.05 eV all of them do, a spread of 0.51 eV. The first polarisation lies at 40° from b and the last at 9° from a, 88° apart.", "Up to 10 eV, the mean ε₂, smoothed by 0.1 eV, has 5 peaks, of which the lowest in energy and the most prominent are 3.8 at 3.9 eV, 2.5 at 5.0 eV, 2.7 at 5.6 eV and 2.5 at 7.0 eV.", "The remaining notes are on the crystal's structure and ground state.", "Its volume ends 8% smaller than in the measured structure from which it began. The calculation leaves out thermal and zero-point expansion."]}, "run_times": {"this_property": ["HSE06 single point with band energies (68 atoms, 18 k-points, bands at 6 k-points): 42 s on 32 vCPUs (Intel Xeon).", "r²SCAN+rVV10 single point with independent-particle optics (68 atoms, 36 k-points, 274 bands, k·p interpolation between the k-points): 81 s on 16 vCPUs (Intel Xeon).", "r²SCAN+rVV10 single point with independent-particle optics (68 atoms, 36 k-points, 1 k-point for the optics, 93 empty bands): 59 s on 16 vCPUs (Intel Xeon).", "Together these used 60 vCPU-minutes."]}}